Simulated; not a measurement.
{"property": "adsorption energy", "adsorbate": "toluene", "adsorbate_name": "toluene", "adsorbate_formula": "C7H8", "surface": "α-cristobalite SiO₂(101) with 4.9 single silanols per nm²", "series": ["Adsorption of substituted benzenes on α-cristobalite SiO₂(101) with 4.9 single silanols per nm², changing the substituent", "Adsorption of toluene on the metals, nitrides and oxides that meet in selective deposition, changing the surface"], "definition": "The energy of the slab with one adsorbate, less those of the relaxed clean slab and the free adsorbate, so that a negative one means binding. It has no zero-point, thermal or spin–orbit term.", "method": "Plane-wave PAW DFT, with a dipole correction and Gaussian smearing of 0.01 eV, extrapolated to none. r²SCAN+rVV10 relaxed the slabs at a cutoff of 570 eV with the Γ point. rev-vdW-DF2, RPBE-D3, HSE06-D3 and ωB97M-V are self-consistent single points on those structures, at 510 eV (570 for ωB97M-V). D3 is the dftd3 library's, with zero damping for RPBE and Becke–Johnson damping for HSE06. The free adsorbate is in a box, at Γ, relaxed from a conformer that the learned potential OrbMol chose. The DFT code's cutoffs are the middle of a smooth edge, and its single points have its search for lower electronic states. The slab's runs have no spin, and that with the adsorbate was tested for a magnetic state.", "slab": "The slab was cut from the bulk crystal, with two sheets of tetrahedra. Its lowest layers are held at the bulk's places, and their cut bonds are capped with H. Its top was annealed with the learned potential PET-MAD-S 1.6, and r²SCAN+rVV10 then chose among several forms. Its cell has 64 O, 32 Si and 16 H, and one adsorbate on one side, which is 0.61 per nm².", "search": "The learned potential PET-MAD with D3 and another learned potential proposed poses from 240 starts and 54 further moves. DFT took a few steps in 10 trials, and went on to relax 4. The search was for the whole molecule, and didn't look for its reactions, whose products may lie much lower. Starts were put in contact, so a barrier may lie between the gas and a structure here.", "known_errors": "Against 14 measured energies of small molecules on hydroxylated silica, r²SCAN+rVV10 failed our check. It missed them by 0.51 eV on average (95% of their mean), mostly binding too strongly, and changes between like cases by 0.30 eV (326%). The other methods' errors in the energies were 83% in rev-vdW-DF2, 78% in RPBE-D3, 101% in HSE06-D3 and 93% in ωB97M-V. All but one of those cases set a powder against the best site of a small patch of glass, which has deep hollows and strained Si. They leave out additions across a Si–O bond, by a rule made after the first results. On quartz, the one crystal, r²SCAN+rVV10's error was 5%. In 76 adsorptions of molecules on silicon and, less often, its oxide and nitride, mostly weak ones, the mean differences from our values corrected to CCSD(T) were 8% (0.05 eV) for r²SCAN+rVV10, 10% for rev-vdW-DF2, 12% for ωB97M-V, 15% for RPBE-D3 and 17% for HSE06-D3. In 70 random cases, two searches that were at least as thorough as this one differed by over 0.05 eV in five (by up to 1.2 eV, or about 50%), and in a sixth only one of them found a minimum with the molecule whole. So a lower structure is missed in a few per cent or more. In 25 cases, 1.3 to 2 times the area moved the energy by 0.02 eV on average (1%), and 0.19 at most. In 27 cases on nine crystalline faces, a slab half as thick again moved it by 0.01 eV on average (1%) and 0.08 at most, but on rutile TiO₂(110) the thickness moved it by up to 0.3 eV (12%).", "adsorption_energy_eV": {"r²SCAN+rVV10": -0.65, "rev-vdW-DF2": -0.57, "RPBE-D3": -0.63, "HSE06-D3": -0.71, "ωB97M-V": -0.68}, "agreement": "The 5 functionals agree on the sign. They span 0.14 eV, or 22% of r²SCAN+rVV10's value.", "log10_of_the_desorption_rate_per_s": {"about": "Only an estimate, which takes the binding energy for the barrier. Its prefactor of 1e16 per second is assumed, and could be off by two or three powers of ten. Each 0.1 eV of error in the energy is about another, and r²SCAN+rVV10 mostly binds too strongly, so the true rate is probably higher, and may lie outside the range. A reaction may come first.", "150 °C": {"r²SCAN+rVV10": 8, "range_over_the_functionals": [8, 9]}, "300 °C": {"r²SCAN+rVV10": 10, "range_over_the_functionals": [10, 11]}}, "in_r²SCAN+rVV10": {"geometry": {"about": "A bond here is a distance within 0.4 Å of the sum of two covalent radii, or 0.3 Å with H.", "binding": "No atom of it is within bonding distance of the surface, and it has no ordinary hydrogen bond.", "pair_that_comes_nearest_to_a_bond_ang": {"adsorbate C to surface H": 2.23}, "height_of_its_lowest_C_over_the_outermost_O_ang": 1.26, "largest_move_in_the_slab_but_for_H_ang": {"O": 0.33}, "shortest_distance_to_its_periodic_images_ang": 7.34}, "parts_of_the_energy_eV": {"straining_the_slab": 0.12, "straining_the_adsorbate": 0.0, "joining_the_two_in_those_shapes": -0.77}, "rVV10's_term_within_the_whole_eV": -0.3, "bader_charges_e": {"net_on_the_adsorbate's_atoms": 0.05}, "dipole_of_the_free_adsorbate_debye": 0.44, "shift_of_the_vacuum_level_on_adsorption_eV": -0.2, "other_relaxed_structures": [{"binding": "No atom of it is within bonding distance of the surface, and it has no ordinary hydrogen bond.", "energy_from_the_same_zero_eV": -0.62}], "structure": {"about": "In Å, from the slab's nearest atom, with z along the outward normal.", "cell_ang": [[12.857, 0.0, 0.0], [-2.052, 12.692, 0.0], [0.0, 0.0, 29.0]], "adsorbate": ["C -1.92 -2.54 0.87", "C -0.69 -1.82 1.36", "C -0.79 -0.58 2.00", "C 0.35 0.10 2.42", "C 1.61 -0.44 2.20", "C 1.72 -1.68 1.56", "C 0.58 -2.36 1.15", "H -2.06 -2.40 -0.20", "H -1.84 -3.62 1.05", "H -2.82 -2.17 1.37", "H -1.77 -0.16 2.18", "H 0.24 1.06 2.92", "H 2.49 0.09 2.52", "H 2.69 -2.11 1.37", "H 0.68 -3.32 0.65"], "nearest_atoms_of_the_slab": ["H 0.00 0.00 0.00", "O 3.99 -2.97 -0.67", "H 3.01 0.16 -0.08", "O -0.24 -4.14 -1.74", "O -1.82 -5.88 -0.41", "O -3.93 -0.96 -1.73", "O -2.82 -4.29 -2.18", "H 4.88 -2.75 -0.38", "O -1.44 -0.82 -2.53", "O 3.82 0.64 -0.29", "O 0.27 0.43 -0.83", "Si -1.50 -5.15 -1.83", "O -5.51 -2.70 -0.40", "O 0.92 -1.77 -2.25", "Si 0.82 -3.33 -2.67", "H -5.29 -3.64 -0.34", "Si -2.91 -0.18 -2.70", "H -1.51 -6.79 -0.30", "O 2.28 -3.95 -2.43", "Si -5.21 -1.96 -1.82", "Si 0.09 -0.39 -2.23", "H 0.22 2.74 -0.32", "H -4.18 -6.06 -0.40"]}}, "orbital_levels_from_the_vacuum_eV": {"about": "A thin slab's edges differ from a thick crystal's, and may be those of either face. An empty level within 1.2 eV of the vacuum is left out.", "r²SCAN+rVV10": {"clean_slab_over_the_whole_zone": {"highest_filled": -8.31, "lowest_empty": -1.59}, "free_adsorbate": {"highest_filled": -6.14}, "with_the_adsorbate_on_the_mesh": {"highest_filled": -6.64, "lowest_empty": -1.51, "shares_of_those_on_the_adsorbate": [0.95, 0.91]}}, "HSE06": {"clean_slab_over_the_whole_zone": {"highest_filled": -9.17, "lowest_empty": -1.4}, "free_adsorbate": {"highest_filled": -6.59}, "with_the_adsorbate_on_the_mesh": {"highest_filled": -7.06, "shares_of_those_on_the_adsorbate": [0.96]}}}, "runs_below": "They are those on the slab with its adsorbate, and any that ran out of memory. The references' had like inputs, and are left out with their warnings. The first steps were stopped after six on purpose, which the DFT code can call a failure.", "run_times": ["relaxations with a learned potential, and not DFT (127 atoms): 54 s on one shared H100.", "search for poses with the learned potential PET-MAD-S 1.6.0 and D3 (127 atoms): 1,389 s on 16 vCPUs (Intel Xeon).", "r²SCAN+rVV10 first steps from several poses in the DFT code, 3 runs (127 atoms): 204 to 457 s each on 8 vCPUs (AMD EPYC).", "r²SCAN+rVV10 relaxation, 4 runs (127 atoms): 177 to 436 s each on 8 vCPUs (AMD EPYC).", "r²SCAN+rVV10 single point, 2 runs (127 atoms): 302 to 345 s each on 8 vCPUs (AMD EPYC).", "rev-vdW-DF2 and RPBE single points (127 atoms): 54 s on 8 vCPUs (AMD EPYC).", "HSE06 single point (127 atoms): 12 s on one H200.", "ωB97M-V single point (127 atoms): 20 s on one H200."]}